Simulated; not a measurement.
{"formula": "ScRh4In3", "space_group": "I4/mmm", "property": "surface energy and work function", "of": {"face": "(0 0 1)", "termination": "half a plane of In, with 2 Rh at 1.58 Å beneath it as cut"}, "method": {"name": "r²SCAN on a slab", "program": "dft", "known_error": "In our r²SCAN tests, work functions were 0.2 eV too low on average and up to 0.7 (37 faces of 16 crystals), and five elements' mean surface energies within 21% of measurement; compounds' are untested."}, "notes": ["The surface stress is rough: in our test on one face of a metal, it went from 0.8 to 1.9 N/m with the mesh and the thickness.", "The cut leaves half of one plane on each side, and a face that ends in a whole plane can have very different values.", "The cut breaks 39.0 Rh–In (2.77 Å), 29.2 In–In (3.20 Å) and 9.7 Rh–Rh (3.18 Å) bonds per nm², for the two new faces together.", "The slab is bare and stoichiometric. A learned potential (PET-OMat) chose its cut and starting positions, from which r²SCAN relaxed it. A reconstruction may have been missed, and no other thickness was tried."], "structure": {"cell": {"a": 4.53, "c": 12.785}, "sites": [["Sc", "2a", 0, 0, 0], ["Rh", "8g", 0, 0.5, 0.1258], ["In", "2b", 0, 0, 0.5], ["In", "4e", 0, 0, 0.2495]], "relaxed_in": "r²SCAN", "starting_structure": "a calculated one from the Alexandria database", "slab": {"atoms": 16, "thickness_A": 12.8, "surface_cell": {"a": 4.53, "b": 4.53, "gamma": 90.0}}}, "values": {"surface_energy_J_per_m2": 1.68, "work_function_eV": 4.13, "tensile_surface_stress_averaged_over_directions_N_per_m": 2.6, "outer_atoms_move_out_from_slab_middle_A": {"In": -0.15}}, "ground_state": {"method": "r²SCAN", "program": "dft", "energy_above_hull_meV_per_atom": 0, "magnetic_order": "none"}, "run_times": {"this_property": ["The learned potential PET-OMat, first guess at the structure, which DFT may not use (8 atoms): 11 s on 4 vCPUs (AMD EPYC).", "The learned potential PET-OMat, screening and relaxations of candidate slabs, 3 runs (at most 112 atoms): from 19 s (1 face) to 2.0 min (14 faces) on 16 vCPUs (AMD EPYC), summing to 2.8 min.", "r²SCAN relaxation in a fixed cell (40 atoms, 24 k-points, cell with vacuum, 4 steps): 5 s on one H100 GPU.", "r²SCAN relaxation in a fixed cell (16 atoms, 64 k-points, cell with vacuum, 4 steps): 18 s on 4 vCPUs (Intel Xeon 6975P-C).", "r²SCAN relaxation in a fixed cell, 3 runs (cell with vacuum): from 29 s (24 atoms, 64 k-points, 4 steps) to 3.0 min (48 atoms, 24 k-points, 6 steps) on 16 vCPUs, summing to 5.9 min.", "r²SCAN single point, 7 runs: from 37 s (8 atoms, 1,740 k-points) to 3.7 min (48 atoms, 48 k-points, cell with vacuum) on 16 vCPUs, summing to 11 min.", "r²SCAN single point, 2 runs: 28 s (8 atoms, 1,584 k-points) and 54 s (16 atoms, 144 k-points, cell with vacuum) on 4 vCPUs.", "Together these used 5.4 vCPU-hours and 5 s of an H100.", "These runs were for 5 cuts of its faces together."]}}